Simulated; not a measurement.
{"formula": "C14H10Cl2N2", "space_group": "P2_1/c", "property": "effective masses", "method": {"name": "r²SCAN+rVV10 without spin–orbit coupling or phonons, as the bare bands' conductivity masses, averaged over each edge's carriers at 300 K", "program": "The DFT code and BoltzTraP2 26.3.1"}, "notes": ["A carrier's mass is the harmonic mean over directions.", "The distance to the next band is the least at one k-point, among the states within 0.1 eV of the edge.", "A density-of-states mass gives the effective density of states at 300 K, and can lie under the conductivity mass where a band isn't parabolic.", "Coordinates of k are in the reciprocal axes of the conventional cell.", "The remaining notes are on the crystal's structure and ground state.", "In a crystal of molecules, the gap in r²SCAN+rVV10 was typically 35 to 45% narrower than by G₀W₀ in our tests."], "values": {"electron_mass_mₑ": 5.3, "electron_masses_by_direction_mₑ": {"at 30° from a": 4.2, "along b": 5.1, "at 15° from [101]": 7.9}, "electron_density_of_states_mass_mₑ": 4.7, "effective_density_of_conduction_states_at_300_K_per_cm3": 2.6e+20, "conduction_bottom_at": "zone-boundary point k = (0.5, 0, 0)", "distance_to_the_next_conduction_band_eV": 0.0, "hole_mass_mₑ": 4.1, "hole_masses_by_direction_mₑ": {"along a": 1.5, "along b": 25, "normal to the ab plane": 43}, "hole_density_of_states_mass_mₑ": 5.5, "effective_density_of_valence_states_at_300_K_per_cm3": 3.2e+20, "valence_top_at": "Γ", "distance_to_the_next_valence_band_eV": 0.0}, "structure": {"cell": {"a": 3.769, "b": 13.37, "c": 11.616, "beta": 92.89}, "sites": [["C", "4e", 0.0212, 0.1472, 0.1214], ["C", "4e", 0.0222, 0.2442, 0.0804], ["C", "4e", 0.1673, 0.1262, 0.2311], ["C", "4e", 0.1698, 0.1773, 0.6473], ["C", "4e", 0.1707, 0.0757, 0.6036], ["C", "4e", 0.316, 0.2019, 0.2996], ["C", "4e", 0.3158, 0.2012, 0.7575], ["H", "4e", 0.0895, 0.7384, 1.0049], ["H", "4e", 0.095, 0.5878, 0.4316], ["H", "4e", 0.1655, 0.0505, 0.264], ["H", "4e", 0.3361, 0.02, 0.649], ["H", "4e", 0.4309, 0.1852, 0.3848], ["N", "4e", 0.0216, 0.55, 0.9865], ["Cl", "4e", 0.4932, 0.1078, 0.8477]], "relaxed_in": "r²SCAN+rVV10", "starting_structure": "a measured one from the Crystallography Open Database"}, "ground_state": {"method": "r²SCAN+rVV10", "program": "dft", "energy_above_hull_meV_per_atom": 355, "magnetic_order": "none"}, "notes_on_the_results": {"notes": ["The remaining notes are on the crystal's structure and ground state.", "Its volume ends 9% smaller than in the measured structure from which it began. The calculation leaves out thermal and zero-point expansion."], "on_the_method": {"known_error": "We have no test on crystals of molecules or on bands as narrow as its electrons' and holes', whose masses depend strongly on the functional, and whose real carriers often hop as small polarons."}}, "run_times": {"this_property": ["r²SCAN+rVV10 single point with band energies, 5 runs (56 atoms, 16 k-points): from 22 s (bands at 212 k-points) to 68 s (bands at 320 k-points) on 16 vCPUs (Intel Xeon), summing to 3.7 min.", "BoltzTraP2, band interpolation and Boltzmann transport (56 atoms, 6 bands, 347 irreducible k-points): 4 s on 4 vCPUs (AMD EPYC).", "Together these used 59 vCPU-minutes."]}}